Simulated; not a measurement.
{"formula": "Ag5BiF8", "space_group": "I-4m2", "property": "infrared spectrum", "method": {"name": "r²SCAN, from the harmonic vibrations at Γ and the Born charges", "program": "dft", "known_error": "In our tests of r²SCAN on 200 measured infrared and Raman lines of 41 crystals, half of the frequencies were within 1.6% and nine in ten within 7%, soft ones worst, but no intensity was compared with a measurement."}, "notes": ["By symmetry, the optical modes are 6A1 + 3B1, seen in Raman spectra alone; 7B2 + 10E, seen in both Raman and infrared spectra; and 3A2, seen in neither.", "Only a few kinds of bond are examined in naming a mode's motion, so it may also stretch others.", "The lines are at their harmonic, transverse frequencies, and a negative one is imaginary. Stability away from Γ wasn't calculated. Intensities are areas, averaged over directions and for a mole of the formula as it's written. A relative one has the largest as 100, and is null where symmetry forbids the line. Brackets give the direction of the field that is absorbed. Only the main shares of the kinetic energy are given.", "The values leave out spin–orbit coupling.", "The remaining notes are on the crystal's structure and ground state.", "r²SCAN puts Cu's and Ag's filled d levels too high, so such a compound's gap is typically 1 to 2 eV too narrow, and can close."], "caution": "Some of these results are doubtful; see the notes after them.", "values": {"infrared_active_lines": 17, "strongest_line_cm-1": 181, "its_intensity_km_per_mol": 1150, "total_intensity_km_per_mol": 3512, "highest_polar_longitudinal_frequency_cm-1": 339, "lines": [{"frequency_cm-1": -15, "symmetry": "A2", "relative_intensity": null, "raman_active": false, "kinetic_energy": "Ag 86%"}, {"frequency_cm-1": 29, "symmetry": "E (⊥ c)", "relative_intensity": 0, "raman_active": true, "kinetic_energy": "Ag 74%, F 23%"}, {"frequency_cm-1": 47, "symmetry": "B2 (∥ c)", "relative_intensity": 3, "raman_active": true, "kinetic_energy": "Ag 95%"}, {"frequency_cm-1": 67, "symmetry": "A1", "relative_intensity": null, "raman_active": true, "kinetic_energy": "Ag 86%"}, {"frequency_cm-1": 75, "symmetry": "B2 (∥ c)", "relative_intensity": 0, "raman_active": true, "kinetic_energy": "Ag 83%, Bi 16%"}, {"frequency_cm-1": 76, "symmetry": "E (⊥ c)", "relative_intensity": 0, "raman_active": true, "kinetic_energy": "Ag 87%"}, {"frequency_cm-1": 76, "symmetry": "B1", "relative_intensity": null, "raman_active": true, "kinetic_energy": "Ag 72%, F 28%"}, {"frequency_cm-1": 91, "symmetry": "E (⊥ c)", "relative_intensity": 10, "raman_active": true, "kinetic_energy": "F 48%, Ag 34%, Bi 18%"}, {"frequency_cm-1": 98, "symmetry": "B1", "relative_intensity": null, "raman_active": true, "kinetic_energy": "F 75%, Ag 25%", "motion": "bends BiF₈ groups"}, {"frequency_cm-1": 103, "symmetry": "A2", "relative_intensity": null, "raman_active": false, "kinetic_energy": "F 93%"}, {"frequency_cm-1": 108, "symmetry": "E (⊥ c)", "relative_intensity": 2, "raman_active": true, "kinetic_energy": "Ag 80%"}, {"frequency_cm-1": 126, "symmetry": "A1", "relative_intensity": null, "raman_active": true, "kinetic_energy": "Ag 92%"}, {"frequency_cm-1": 133, "symmetry": "E (⊥ c)", "relative_intensity": 0, "raman_active": true, "kinetic_energy": "F 49%, Bi 28%, Ag 23%"}, {"frequency_cm-1": 134, "symmetry": "B2 (∥ c)", "relative_intensity": 10, "raman_active": true, "kinetic_energy": "Bi 57%, Ag 36%"}, {"frequency_cm-1": 173, "symmetry": "A2", "relative_intensity": null, "raman_active": false, "kinetic_energy": "F 93%"}, {"frequency_cm-1": 181, "symmetry": "B2 (∥ c)", "relative_intensity": 100, "raman_active": true, "kinetic_energy": "F 76%, Ag 23%"}, {"frequency_cm-1": 183, "symmetry": "E (⊥ c)", "relative_intensity": 92, "raman_active": true, "kinetic_energy": "F 80%", "motion": "bends BiF₈ groups"}, {"frequency_cm-1": 184, "symmetry": "A1", "relative_intensity": null, "raman_active": true, "kinetic_energy": "F 83%, Ag 17%", "motion": "bends BiF₈ groups"}, {"frequency_cm-1": 195, "symmetry": "E (⊥ c)", "relative_intensity": 21, "raman_active": true, "kinetic_energy": "F 84%"}, {"frequency_cm-1": 210, "symmetry": "B2 (∥ c)", "relative_intensity": 2, "raman_active": true, "kinetic_energy": "F 99%", "motion": "bends BiF₈ groups"}, {"frequency_cm-1": 221, "symmetry": "E (⊥ c)", "relative_intensity": 36, "raman_active": true, "kinetic_energy": "F 88%"}, {"frequency_cm-1": 222, "symmetry": "B1", "relative_intensity": null, "raman_active": true, "kinetic_energy": "F 97%", "motion": "bends BiF₈ groups"}, {"frequency_cm-1": 229, "symmetry": "B2 (∥ c)", "relative_intensity": 1, "raman_active": true, "kinetic_energy": "F 96%", "motion": "bends BiF₈ groups"}, {"frequency_cm-1": 245, "symmetry": "E (⊥ c)", "relative_intensity": 23, "raman_active": true, "kinetic_energy": "F 92%", "motion": "bends BiF₈ groups"}, {"frequency_cm-1": 261, "symmetry": "A1", "relative_intensity": null, "raman_active": true, "kinetic_energy": "F 96%"}, {"frequency_cm-1": 285, "symmetry": "E (⊥ c)", "relative_intensity": 5, "raman_active": true, "kinetic_energy": "F 97%", "motion": "stretches Bi–F antisymmetrically"}, {"frequency_cm-1": 309, "symmetry": "B2 (∥ c)", "relative_intensity": 0, "raman_active": true, "kinetic_energy": "F 99%", "motion": "stretches Bi–F antisymmetrically"}, {"frequency_cm-1": 316, "symmetry": "A1", "relative_intensity": null, "raman_active": true, "kinetic_energy": "F 99%"}, {"frequency_cm-1": 404, "symmetry": "A1", "relative_intensity": null, "raman_active": true, "kinetic_energy": "F 100%", "motion": "stretches Bi–F symmetrically"}]}, "structure": {"cell": {"a": 7.478, "c": 7.419}, "sites": [["Ag", "2a", 0, 0, 0], ["Ag", "8i", 0.249, 0, 0.328], ["Bi", "2c", 0, 0.5, 0.25], ["F", "8i", 0.2051, 0, 0.6539], ["F", "8i", 0.3168, 0, 0.0143]], "relaxed_in": "r²SCAN", "starting_structure": "a calculated one from the Alexandria database"}, "ground_state": {"method": "r²SCAN", "program": "dft", "energy_above_hull_meV_per_atom": 7, "magnetic_order": "none"}, "notes_on_the_results": {"notes": ["The second strongest line, at 183 cm⁻¹, is 92% as strong as the strongest, so a small error could make them change places.", "The Born charges, as means over directions and each element's atoms, are 1.41 for Ag, 4.61 for Bi and −1.46 for F. A line's dipole needn't follow from the mean Born charges, since their principal values run from 0.97 to 1.68 for Ag and from −2.17 to −0.83 for F.", "The lowest vibration at Γ, at 15i cm⁻¹, is too near zero to tell whether the crystal would distort.", "The remaining notes are on the crystal's structure and ground state.", "Another structure of this formula, one built by analogy with a form of TlAg₅F₈, in space group I-4, lies 6 meV per atom below the crystal."]}, "run_times": {"this_property": ["r²SCAN DFPT Γ-point phonons, permittivity and Born charges with their ground state (14 atoms, 72 k-points, further k-points of its own for the field's response): 2.1 min on 16 vCPUs (Intel Xeon)."]}}